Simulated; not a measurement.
{"material": "amorphous La₆₁Y₃₉ oxide", "nominal_atomic_percent": {"La": 24.4, "O": 60.0, "Y": 15.6}, "how_its_cells_were_made": "The learned potential PET-MAD-S 1.6 cooled 6 melts of about 100 atoms (starting temperature 3900 to 4400 K) at 86 to 280 K/ps, with its pressure corrected to DFT's, to 45% of their starting temperature, and then to 300 K in a few ps. VASP, in r²SCAN+rVV10 without spin, then relaxed each glass's atoms and volume at 0 K. Springs kept the hot anions from pairing. So fast a quench leaves more disorder than a real glass has, and the composition may really crystallise or unmix.", "cell": "Number 1 of 6. One cell's values scatter about the glass's.", "atoms_in_the_cell": {"La": 24, "O": 60, "Y": 16}, "structure": {"method": "A learned potential's quench, last relaxed in r²SCAN+rVV10 by our DFT code.", "cubic_cell_side_angstrom": 11.877, "positions_angstrom": {"La": [[9.29, 2.86, 0.46], [8.22, 8.57, 5.17], [10.94, 8.27, 8.18], [8.72, 11.43, 2.66], [3.0, 11.26, 0.23], [9.88, 11.47, 10.9], [0.65, 2.51, 1.76], [3.8, 8.73, 8.42], [0.41, 8.62, 11.41], [1.2, 2.47, 6.49], [4.85, 7.78, 11.41], [9.79, 5.26, 6.22], [4.71, 0.43, 7.05], [2.11, 5.52, 8.37], [6.24, 5.67, 8.04], [0.31, 10.87, 2.66], [7.55, 8.79, 8.67], [7.92, 5.74, 2.84], [6.22, 11.35, 11.12], [10.83, 11.11, 5.95], [9.83, 5.25, 9.69], [2.38, 9.87, 5.43], [6.72, 2.89, 5.32], [6.09, 4.72, 11.6]], "O": [[8.71, 6.84, 7.61], [9.93, 7.6, 10.31], [6.71, 7.14, 4.2], [9.46, 0.99, 5.79], [11.79, 0.93, 8.03], [3.9, 8.68, 3.75], [11.44, 10.15, 9.85], [10.62, 9.78, 1.07], [0.51, 9.77, 7.14], [11.82, 6.44, 7.07], [8.45, 4.18, 4.61], [6.69, 1.52, 7.11], [0.92, 8.35, 3.95], [6.53, 6.81, 0.86], [10.5, 3.56, 2.29], [5.03, 9.81, 0.67], [10.74, 0.8, 2.85], [4.68, 0.25, 2.04], [1.9, 2.84, 3.71], [5.85, 8.01, 7.01], [3.0, 6.07, 3.93], [4.11, 6.58, 9.22], [2.82, 7.58, 6.47], [11.05, 3.67, 8.57], [5.09, 2.6, 0.06], [11.14, 4.21, 11.33], [11.16, 1.37, 11.69], [7.29, 3.86, 1.49], [1.97, 4.66, 6.17], [4.95, 2.71, 3.62], [1.93, 3.4, 11.63], [7.78, 1.58, 3.44], [4.28, 11.27, 4.81], [0.48, 6.94, 1.48], [8.15, 3.84, 7.66], [2.36, 9.61, 10.26], [5.22, 0.96, 9.51], [1.17, 11.71, 4.77], [7.84, 0.64, 0.63], [8.02, 9.91, 10.87], [2.14, 0.78, 10.32], [5.35, 3.91, 9.37], [3.12, 6.59, 0.51], [6.97, 6.97, 10.07], [10.11, 9.84, 4.0], [1.88, 0.53, 1.92], [10.98, 3.24, 5.79], [1.83, 9.58, 1.29], [3.5, 2.0, 5.92], [9.29, 9.64, 7.12], [5.24, 4.99, 5.88], [7.21, 10.08, 3.67], [9.31, 7.01, 1.56], [3.04, 10.81, 7.55], [9.76, 6.88, 4.42], [2.13, 3.25, 8.73], [0.8, 6.55, 10.07], [8.81, 1.17, 9.48], [5.55, 9.66, 9.58], [8.07, 3.98, 10.62]], "Y": [[6.12, 1.97, 1.92], [5.21, 10.2, 3.0], [9.8, 2.07, 7.65], [9.83, 2.46, 4.08], [3.69, 2.49, 10.24], [0.4, 2.53, 10.1], [1.28, 11.14, 8.87], [1.16, 5.45, 0.0], [8.35, 7.89, 11.78], [3.5, 4.07, 4.67], [6.98, 2.4, 9.1], [4.78, 7.11, 5.15], [3.26, 1.05, 3.72], [1.26, 6.58, 5.33], [2.46, 7.63, 2.37], [10.79, 7.93, 2.78]]}}, "density": {"method": "The volume that VASP's r²SCAN+rVV10 gave after the learned potential's quench.", "known_error": "It was 4% from the measured density (root mean square) in 45 oxide glasses and dense films.", "g_per_cm3": 5.67}, "thermal_conductivity": {"method": "Calculated by the harmonic theory of Allen and Feldman, in r²SCAN+rVV10 without spin, by our plane-wave PAW DFT code. That relaxed the cell's atoms again at its volume, to 0.003 eV/Å, and found its force constants by perturbation theory, at 500 eV and Γ. They were interpolated to 4×4×4 wavevectors, with the long-ranged forces of the Born charges. A mode's diffusivity sums its couplings to the others by the heat flux, and we gave that sum's delta function a Gaussian's standard deviation of 0.86 meV, which is four spacings of the lower half of the modes. The modes have Bose–Einstein statistics, and the structure is frozen at every temperature. Anharmonicity, the long free paths of sound waves, any electrons' heat and a film's interfaces are left out.", "known_error": "It usually reads low, and it failed its check on films. For about 55 bulk oxide glasses at room temperature, it gave a median 0.8 of the measured value, and 0.65 to 1.1 for eight in ten. About a quarter of those were measured as diffusivities, which we multiplied by our own heat capacities. For 19 oxide and nitride films the median was 0.8 too, but that range was 0.5 to 1.6, and it predicted the changes between one laboratory's films no better than assuming none. In–Zn and In–Ga–Zn oxides read 0.45 to 0.75, and no oxide of Hf or Zr could be checked. Other temperatures are nearly unchecked, and the cold values can be much lower still, as Si₃N₄'s was at 100 K.", "at_300_k_w_per_m_k": 0.72, "along_x_y_and_z_at_300_k_w_per_m_k": [0.737, 0.723, 0.698], "by_temperature_w_per_m_k": {"100 K": 0.425, "150 K": 0.556, "200 K": 0.637, "250 K": 0.687, "300 K": 0.72, "400 K": 0.757, "500 K": 0.776, "600 K": 0.787}}, "dielectric_response": {"method": "Perturbation theory in r²SCAN+rVV10 by our DFT code, on a shifted 2×2×2 mesh, with the ions' part from the harmonic modes at Γ. One soft mode can dominate that part in a cell.", "known_error": "These weren't themselves checked against measurements. In 356 oxide cells both constants were a median 2% above those of a method in VASP, whose static constant erred by about 25% against measured oxides. That one was 1.6 to 1.8 times too high for five of nine films with much La or Zr, and only 0.4 to 0.6 of the four highest measured constants, those of Nb₂O₅, SrTa₂O₆, LaLuO₃ and a bismuth borate.", "electronic_dielectric_constant": 4.08, "static_dielectric_constant": 21.6, "mean_born_charges_e": {"La": 4.0, "O": -2.58, "Y": 3.68}}, "notes_on_the_results": {"remarks": ["2 of the 6 melts showed Bragg peaks at first, and ended amorphous only when cooled again, faster."]}, "run_times": ["r²SCAN+rVV10 relaxation, perturbation theory with a field and Allen–Feldman sums in our DFT code (100 atoms): 779 s on 16 vCPUs (AMD EPYC)."]}